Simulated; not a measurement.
{"formula": "Ge5SeS4", "space_group": "C2/m", "property": "Raman spectrum", "method": {"name": "harmonic modes at Γ, from force constants by perturbation theory in r²SCAN", "program": "The DFT code, with our own scripts for the modes and their symmetries", "known_error": "In our tests on 8 metals, half of 23 measured Raman lines were met within 2.1%, but three were 13 to 15% off; none of those crystals had an imaginary mode at Γ."}, "notes": ["Only a few kinds of bond are examined in naming a mode's motion, so it may also stretch others.", "The lines' areas aren't calculated."], "caution": "Some of these results are doubtful; see the notes after them.", "values": {"lines_allowed_by_symmetry": 12, "strongest_line_cm-1": null, "strongest_line_percent_of_area": null, "strongest_line_efficiency_1e-9_per_cm_per_sr": null, "total_efficiency_1e-9_per_cm_per_sr": null, "lines": null, "optical_modes_by_where_symmetry_allows_them": {"Raman": "8Ag + 4Bg", "infrared": "5Au + 10Bu"}}, "structure": {"cell": {"a": 12.755, "b": 3.851, "c": 9.456, "beta": 119.45}, "sites": [["Ge", "2a", 0, 0, 0], ["Ge", "4i", 0.2046, 0, 0.8021], ["Ge", "4i", 0.4024, 0, 0.614], ["Se", "2c", 0, 0, 0.5], ["S", "4i", 0.1998, 0, 0.2923], ["S", "4i", 0.4049, 0, 0.105]], "relaxed_in": "r²SCAN", "starting_structure": "a calculated one from the Alexandria database"}, "ground_state": {"method": "r²SCAN", "program": "dft", "energy_above_hull_meV_per_atom": 156, "magnetic_order": "none"}, "notes_on_the_results": {"notes": ["In r²SCAN the crystal has no gap, so any laser would be in resonance.", "Unless it comes from the k-points, an imaginary frequency means that in r²SCAN the crystal would distort along that vibration. Moving the atoms along the vibration at 139i cm⁻¹ would lower the space group to C2.", "An imaginary mode, Au at 139i cm⁻¹, isn't Raman-active, and so isn't among the lines.", "Its harmonic spectrum, by frozen waves, leaves it unsettled whether any mode is imaginary. The lowest came out at 140i cm⁻¹ at Γ. This metal's bands cross so steeply that the k-mesh of its ground state shows a gap. In our test on such a metal, KMo₃Se₃, a strongly imaginary mode vanished with three times the k-points along its chains. So no frequency here counts as a value.", "The remaining notes are on the crystal's structure and ground state.", "The ground state's bands, in r²SCAN, touch or overlap only slightly, and that functional can close a real gap."]}, "run_times": {"this_property": ["r²SCAN DFPT Γ-point phonons with their ground state (10 atoms, 432 k-points): 24 min on 16 vCPUs (AMD EPYC)."]}}